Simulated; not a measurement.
{"formula": "Li5VO(PO4)2", "space_group": "Ibam", "property": "magnetic ground state among collinear orders", "method": {"name": "r²SCAN+U (U = 1 eV on V)", "program": "dft", "known_error": "On oxides and halides with a U in our tests, it told rightly whether a magnet has a net moment or is an antiferromagnet in 158 of 184, missed measured ordered moments by 0.3 μB on average, and gave an order to 10 of 11 that really have none. Its competing phases and elements may have used one too. Put on one zero, their energies agreed within 0.13 meV per atom in nine of ten, but about one magnetic run in fifty ended in another state."}, "notes": ["The moments are spins alone, and a site's is that within a sphere whose radius is about 0.4 of its atom's shortest bond.", "A label such as O1 counts that element's sites, in the structure's order.", "In our tests on oxides, the gap in r²SCAN with a U missed measured ones by 0.5 eV on average, and was about as often too wide as too narrow.", "With a U, an order of the d orbitals can distort a crystal far more than it really does."], "caution": "Some of these results are doubtful; see the notes after them.", "structure": {"cell": {"a": 9.172, "b": 9.192, "c": 7.879}, "sites": [["Li", "4a", 0, 0, 0.25], ["Li", "8f", 0.2752, 0, 0.25], ["Li", "8g", 0, 0.2758, 0.25], ["V", "4d", 0.5, 0, 0], ["P", "8j", 0.2086, 0.2083, 0], ["O", "4b", 0.5, 0, 0.25], ["O", "8j", 0.1237, 0.6807, 0], ["O", "8j", 0.1855, 0.375, 0], ["O", "16k", 0.141, 0.1411, 0.1599]], "relaxed_in": "r²SCAN+U (U = 1 eV on V)", "starting_structure": "a calculated one from the Materials Project"}, "values": {"magnetic_order": "ferromagnetic", "kind_of_order_is_decided_in_this_method": false, "net_moment_μB_per_formula_unit": 2.0, "magnetisation_T": 0.14, "site_moments_μB": {"V": 1.53, "O1": -0.04}, "list_of_orders": [{"order": "spins opposed in none of the V–V pairs at 3.94 Å and all at 6.49 Å", "energy_meV_per_magnetic_atom": -0.6}, {"order": "spins opposed in none of the V–V pairs at 3.94 Å and half at 6.49 Å", "energy_meV_per_magnetic_atom": -0.3}, {"order": "parallel spins", "energy_meV_per_magnetic_atom": 0}, {"order": "spins opposed in half of the V–V pairs at 3.94 Å and 3/4 at 6.49 Å", "energy_meV_per_magnetic_atom": 20}, {"order": "spins opposed in all of the V–V pairs at 3.94 Å and half at 6.49 Å", "energy_meV_per_magnetic_atom": 41}]}, "ground_state": {"method": "r²SCAN+U", "program": "dft", "energy_above_hull_meV_per_atom": 50}, "notes_on_the_results": {"notes": ["By their coarse meshes of k-points, the list's energies can be several meV off.", "The crystal's structure is within 0.1 Å of space group I4/mcm.", "The crystal's relaxation began in space group I4/mcm with 34 atoms in the primitive cell, and didn't keep that symmetry.", "The magnetic order is undecided, since the lowest states are too close to rank with confidence. One of them has opposed spins and no net moment, and the values are for another. The pairs that O bridges at over 140° are V–O–V at 3.94 Å (180°).", "No state is clearly lower than this one, of those found from nine collinear starts. The list's distances and energies, per V, are from rougher runs with fewer k-points, on the structure relaxed from parallel spins. With the full k-points, and relaxed only where that promised a gain, the best other state lies 0.6 meV per V lower. That is so slight that parallel spins are shown by convention. The list leaves out further states, from +20 up.", "The electrons with a U may settle in several states, and this is the lowest that a search found in this cell. The orbitals with a U have less symmetry than the starting structure, and the atoms were free to follow. A run that starts from free atoms' orbitals, with high parallel spins, ends instead in another insulating state. That lies 7 meV per atom above the lowest state that a search of the orbitals finds, with both on a starting guess that a learned potential had relaxed and DFT hadn't."]}}